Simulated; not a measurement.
{"film": "Ru", "face": "Ru(0001)", "precursor": "Ru(dmbd)(CO)3", "co_reactants": ["CH3CH2I", "H2"], "abbreviations": {"dmbd": "2,3-dimethylbutadiene, C6H10"}, "about": "A calculated cycle of thermal atomic layer deposition (ALD), in growth on one face of the film itself, so it says nothing of nucleation on another material. Its values are calculated, and use a measurement only where they say so. The precursor and the process may never have been tried, and volatility wasn't calculated. * marks an adsorbed species, (g) a gas and (s) a solid. Formulas show which atoms are joined, and no multiple bonds.", "caveat": "In rev-vdW-DF2's tests of this slab with Cl, CO and an adatom, a finer k-mesh than the energies' moved an energy of adsorption by up to 0.01 eV (0.5%), a wider cell (where the site was the same) by 0.01 eV (0.6%), and more held layers by 0.07 eV (3.3%), where the percentages are of those energies' mean size.", "series": ["Thermal ALD on Ru(0001) with CH3CH2I and then H2, in which the metal's precursor changes", "Thermal ALD on Ru(0001) from Ru(dmbd)(CO)3, in which the co-reactant changes", "Thermal ALD from Ru(dmbd)(CO)3 and CH3CH2I and then H2, in which the film or its face changes"], "conditions": "Ru(dmbd)(CO)3 at 10 Pa for 2 s, then CH3CH2I at 100 Pa for 10 s, then H2 at 100 Pa for 10 s, each followed by 5 s in vacuum.", "method": {"slab": "The slab was cut from the crystal at rev-vdW-DF2's lattice (a = 2.711, c = 4.276 Å), and is 6.4 Å thick, with its lowest 50% of atoms held.", "dft": "Plane-wave PAW DFT in our DFT code. Each adsorbed fragment and each step was calculated alone on a slab about 11 to 14 Å wide. Learned potentials proposed poses and paths, and rev-vdW-DF2 gave the structures and the adsorbates' harmonic vibrations. r²SCAN+rVV10, optB88-vdW and RPBE are single points on those. optB88-vdW is close kin to rev-vdW-DF2, so their agreement shows little. RPBE has no dispersion, and can leave a molecule unbound on those structures, which acts as a false barrier to its landing, so its kinetics means little for bulky precursors.", "network": "The steps were listed by rule: the loss of each ligand, the scissions of small fragments, chosen transfers of H and of ligands, and the ways to volatile products. A step outside that list may be faster. A metal complex or silane that any of our cycles doses is taken only in the pose in which it lands, even where a step makes it on the face. Some have a form that is lower by 0.2 to about 2 eV, so such a step can be far too slow. A larger ligand breaks down only by the one or two routes that a rough search with the learned potential PET-MAD found easiest, and takes H in one order. That choice matters: for one Ru precursor, adding other cycles' carbon fragments cut the growth 7 to 600 times, and the precursor's own deposition thousands of times.", "rates": "Harmonic transition-state theory, on the adsorbates' own modes less a saddle's lowest, with those under 50 cm⁻¹ raised to that, and ideal gases with their full entropy. There's no tunnelling, and equivalent paths count once. Diffusion and a molecule's landing in its adsorbed state are assumed to have no barrier. An atom joins or leaves a solid, with no barrier, as a bare adatom. On a flat face a lone one usually lies well above the solid, so the last ligand may leave more easily at a real step or island. A metal atom can also do so with one of the face's O, as at a kink, and in a further run with one halogen. Either can give etching, which may or may not be real. Where DFT's layers of a compound film's own elements, or of Al or Zn, gather into islands, atoms also pass straight between those and the solids, which can speed etching as well as growth, though a step's values are a lone adatom's. Other atoms first have to leave theirs.", "simulation": "Our own mean-field rate equations, with 15 sites a nm² and nothing fitted to measurements, ran from the clean face for up to 100 cycles. Residues can go on building up for thousands, so even a growth that isn't marked as still changing may later fall, or stop. By-products never return, one with a metal, Si or B but no C or H leaves no faster than its vapour pressure in that functional allows (where it isn't also a reactant, and the calculated solids and 100 Pa of O2 can make it up; RPBE's is often many powers of ten above the others', and can give false etching), and the face keeps its structure. In a cycle, residues stay on top and block the face, and a solid that their chemical potentials favour is only noted. The precursor was also run by itself, on the steps that all its cycles on this face share, and once more with its metal's carbides, nitrides, oxides and phosphides free to grow and one atomic layer of the film within reach. Any carbon of its own can also become graphite, with no barrier, in a third such run, and in no other. In those three its own O, and its N except on a nitride, are crowded as its other fragments are. No other solid has a surface of its own, so the model can miss the growth of an oxide that ends a real window. The cycles ended sooner only where they repeated exactly, or were very slow to integrate. Any others are marked as still changing if their deposit varied by over 5% plus 0.005 atoms a nm² in the last 30, unless they swing. A swing's mean can depend on the time steps. Bare foreign adatoms that are under 1e-20 a site name no solid, unless the face also holds islands of them, or bare carbon chains.", "crowding": "A fragment's binding weakens as in DFT's layers of it, or of one with the same two or more atoms other than H, and steeply beyond the densest, which a small cell can make too sharp for a large ligand. Any other, and NH3, is raised by the layer's spreading pressure times its van der Waals footprint, and if it's volatile by at most its binding. Any attraction in DFT's layers is left out, unless single atoms gather into islands. A gas with a calculated vapour pressure counts as volatile above 1e-4 Pa, a sharp switch that can itself start or stop the growth. Only this cycle's own layers lend their curves, so another cycle on this face may crowd the same fragment differently. A molecule that may lie on top of the layer takes almost no room, so one that evaporates slowly can pile up past a layer. A metal complex's saddle is raised as its reactants are, and any other by the mean of its two sides. There are no hydrogen bonds between unlike species, so NH3 and H2O are hindered too much. In 5678 of our rev-vdW-DF2 calculations of a fragment or a saddle in a layer of another, made after this rule was chosen, the mean rise was 0.52 eV, and 0.80 eV by this rule, whose mean error was 0.50 eV (77% of the rises' mean size). 40% of those layers were of O, CO, Cl or F, and 75% on pure metals. A full layer can jam, since a step's products need their whole size in it, which can give a false lack of growth. Growth can be very sensitive to those sizes: making one residue 7% smaller cut one cycle's a hundredfold, and giving fragments that differ only in H their own sizes, in place of one, moved some onsets by over 200 K, in several functionals alike. The model also assumes that H crowds only H, that bare metal atoms crowd only each other, that a co-reactant's own O, N, halogen, Si, B, Al or Zn species crowd only each other (but for O beside a halide or oxide precursor), and that all the rest crowd each other. In DFT's layers those groups do crowd each other. The assumption stands in for a real layer's defects and for reactions on top of it, so the groups' amounts can add up to more than a real face holds. One further run has a single group. Where a layer was calculated in two cells, and its lone fragment binds more strongly in the wider one than in the narrower, that gain is left out, as is any smaller repulsion."}, "checks_against_measurements": ["This model missed our pass mark against published processes (70% of each outcome right, and temperatures within 50 K, better than guessing their median and 75% in order). So did an earlier version, whose cases guided its changes. It ran at its own doses, on flat faces, and is fitted to no case, but wasn't built blind to any. Growth counted, self-limited or not, at any temperature that the paper tried, unless one foreign solid stayed favoured. The figures are rev-vdW-DF2's. Its new cases are too few for a pass. Of 6 processes that grew the metal, it grew it in 3, but all of those are just old cases with one more dose. In 6 that grew an oxide or a nitride, it grew no metal, but nothing else either. For 7 precursors, its temperatures of decomposition were a mean 219 K from the published ones (42% of the absolute temperature; +162 K with its sign), or 120 K (23%; +40 K) if their carbon can become graphite, against 85 K for guessing their median. Many of the published ones are only upper bounds, and one is disputed. On the old cases, which are no test of the changes, it grew the metal in 19 of the 24 that did (RPBE in 4, and rev-vdW-DF2 in 2 if every adsorbate crowds every other), and wrongly in 3 of the 11 that didn't. It was off by 78 K (16%; +58 K) in 18 lowest reported temperatures of growth, against 47 K for guessing, and by 267 K (50%; +255 K) in 8 of decomposition, or 126 K (24%; +37 K) with graphite, against 86 K. Temperatures outside 50 to 650 °C count as those ends, and without graphite 9 of the 15 precursors didn't decompose below 650 °C. Most of the processes that grew the metal burn the ligands of Ru, Rh or Ir, and none confirms the model's growth from a chloride, or of a silicide or an aluminide.", "Against the tabulated enthalpies of 26 whole reactions of 12 precursors (halides, carbonyls and RuO₄), for each molecule of precursor, the mean absolute error was 1.57 eV (47% of the mean size) in rev-vdW-DF2, 1.59 (47%) in r²SCAN+rVV10, 1.94 (57%) in optB88-vdW and 1.76 (52%) in RPBE. Every one was too far uphill in every method, so the methods' spread doesn't show this error. VASP repeated three of them in all but RPBE, and was a further 0.05 to 0.36 eV uphill (2% to 13% of the error). In rev-vdW-DF2, 93 differences between them of over 0.3 eV (5.1 on average) were 15% off, and 95% had the right sign. So rev-vdW-DF2 missed our pass mark (0.5 eV and 15%). For 3 that burn two precursors' ligands, the mean absolute error was 5.53 eV (8.9% of the mean size) in rev-vdW-DF2, 4.46 (7.1%) in r²SCAN+rVV10, 5.67 (9.1%) in optB88-vdW and 4.88 (7.8%) in RPBE. So rev-vdW-DF2 missed our pass mark (the same).", "Against 15 barriers of small molecules on Ru, Rh, Ir and NiAl, derived from measurements (three are those of functionals that match molecular beams, one of them RPBE), the mean absolute error was 0.41 eV (46% of the mean size) in rev-vdW-DF2, 0.50 (55%) in r²SCAN+rVV10, 0.35 (39%) in optB88-vdW and 0.16 (18%) in RPBE. On average rev-vdW-DF2 put the 7 from the gas 0.56 eV (77%) too low, the 5 splittings on the surface 0.29 eV (31%) too low and the 3 recombinations 0.28 eV (22%) too high. In rev-vdW-DF2, 29 differences between them of over 0.2 eV (0.87 on average) were 58% off, and 86% had the right sign. So rev-vdW-DF2 missed our pass mark (0.2 eV and 25%, with differences under 50% off and 85% right in sign). RPBE met it. Trends between faces are barely tested. No measured case had a halogen, a precursor or a large ligand, or was on Mo or a silicide.", "Against 9 binding energies of H, O and small molecules on Ru, Rh and Ir, derived from measurements, the mean absolute error was 0.33 eV (29% of the mean size) in rev-vdW-DF2, 0.49 (43%) in r²SCAN+rVV10, 0.33 (29%) in optB88-vdW and 0.29 (25%) in RPBE. In rev-vdW-DF2, all of them were too strong. RPBE's error is mostly that of NH₃ and two alkanes, which it binds too weakly or not at all. In rev-vdW-DF2, 7 differences between them of over 0.2 eV (0.61 on average) were 25% off, and 100% had the right sign. So rev-vdW-DF2 missed our pass mark (0.2 eV and 25%, with differences under 50% off and 85% right in sign). Trends between faces are barely tested. No measured case had a halogen, a precursor or a large ligand, or was on Mo or a compound."], "this_network": {"fragments": 70, "steps": {"with a saddle": 88, "with no saddle on their lowest proposed path": 4, "with an estimated top": 6, "dropped, since a fragment of theirs falls apart by itself": 2}, "layers": 12}, "how_steps_are_given": "Each functional's list is the reaction energy and the barrier (electronic, in eV), and log10 of the rate constant per second at 200, 300 and 400 °C. All are for the bare face, and count from reactants that lie apart, so crowding changes them. A rate is the constant times each reactant's coverage, and a landing's is for one site at its dose's pressure. The bonds and the prefactor are rev-vdW-DF2's, and the prefactor goes with the electronic barrier at 300 °C. The lists of fastest steps rank only scissions, chosen transfers and desorption, and not additions or most other reverse steps, which may be faster.", "cycle": {"simulation": "rev-vdW-DF2's at 325 °C", "outcome": "self-limited growth, with solid C favoured", "its last cycle's balance for each Ru atom, to two figures, without traces but with side reactions, which an endless supply of gas can make huge": "Ru(dmbd)(CO)3(g) + 2.7 H2(g) → Ru(s) + 1.9 C2H4(g) + 0.18 C2H2(g) + 3 CO(g) + 1.9 CH4(g)", "route": "One closed route along that cycle's net flows, for one unit of Ru. Others run beside it, so its net reaction needn't be the balance. On balance this route takes up no CH3CH2I.", "net": {"reaction": "Ru(dmbd)(CO)3(g) + H2(g) → Ru(s) + 3 C2H4(g) + 3 CO(g)", "electronic energy, and free energy at 200, 300 and 400 °C with each gas at 1 bar, in eV": {"rev-vdW-DF2": [4.12, 0.91, 0.29, -0.33], "r²SCAN+rVV10": [4.41, 1.21, 0.58, -0.03], "optB88-vdW": [3.98, 0.77, 0.15, -0.47], "RPBE": [3.24, 0.04, -0.59, -1.21]}, "agreement": "The functionals disagree on the sign at 300 °C, where they differ by up to 1.17 eV, or 291% of its mean size.", "by_other_methods": {"about": "Enthalpy at 298 K, partly from measurement. The gases and the solid's free atoms are in each method, in Gaussians, with rev-vdW-DF2's vibrations. The atoms condense by their elements' measured enthalpies of sublimation (CRC Handbook, 2000), and a compound forms from its elements in rev-vdW-DF2. It has no spin–orbit coupling, whose lowering of a heavy atom would put deposition further downhill. No rate or simulation uses it. Against the tabulated enthalpies of 12 reductions of gaseous halides and oxides by H₂, the mean absolute error was 0.46 eV (20% of the mean size) in ωB97M-V, 0.55 (23%) in ωB97M(2) and 0.35 (15%) in CCSD(T). So ωB97M-V missed our pass mark (0.5 eV and 15%). On the 26 reactions by which the slabs' methods were checked, the mean absolute error was 0.72 eV (21% of the mean size) in ωB97M-V, 0.85 (25%) in ωB97M(2) and 0.32 (9.4%) in CCSD(T). On the 3 that burn ligands, the mean absolute error was 1.68 eV (2.7% of the mean size) in ωB97M-V, 1.68 (2.7%) in ωB97M(2) and 0.32 (2.1%) in CCSD(T) (on the 1 that gave a value). No scored case had Rh or Ir.", "enthalpy_at_25_°C_eV": {"CCSD(T)": 2.99, "ωB97M-V": 2.51, "ωB97M(2)": 3.52}}}, "doses": [{"dose": "Ru(dmbd)(CO)3", "sum": "Ru(dmbd)(CO)3(g) → Ru(s) + CH3C(C)CCH* + 3 CO(g) + 5/2 H2(g) + CH*", "steps": [{"step": "Ru(dmbd)(CO)3(g) → Ru(dmbd)(CO)3*", "rev-vdW-DF2": [-3.77, 0.0, 3.7, 3.7, 3.6], "r²SCAN+rVV10": [-4.39, 0.0, 3.7, 3.7, 3.6], "optB88-vdW": [-3.63, 0.0, 3.7, 3.7, 3.6], "RPBE": [-0.92, 0.0, 3.7, 3.7, 3.6]}, {"step": "Ru(dmbd)(CO)3* → Ru(CH3C(CH)C(CH2)CH3)(CO)3* + H*", "note": "Its top is the highest of several saddles.", "rev-vdW-DF2": [-0.33, 0.28, 12.8, 12.9, 13.0], "r²SCAN+rVV10": [-0.41, 0.17, 13.0, 13.1, 13.1], "optB88-vdW": [-0.18, 0.41, 11.4, 11.7, 12.0], "RPBE": [-0.36, 0.57, 9.6, 10.3, 10.8], "bonds_at_the_saddle": "C–H 1.59 Å", "log10_prefactor": 15.3}, {"step": "Ru(CH3C(CH)C(CH2)CH3)(CO)3* → Ru(CO)3* + CH3C(CH)C(CH2)CH3*", "rev-vdW-DF2": [-0.63, 0.07, 11.8, 12.0, 12.1], "r²SCAN+rVV10": [-0.69, 0.11, 11.4, 11.6, 11.8], "optB88-vdW": [-0.53, 0.0, 12.7, 12.7, 12.7], "RPBE": [-0.53, 0.0, 13.0, 13.1, 13.1], "bonds_at_the_saddle": "Ru–C 2.80 Å", "log10_prefactor": 12.6}, {"step": "CH3C(CH)C(CH2)CH3* → CH3C(C)C(CH2)CH3* + H*", "rev-vdW-DF2": [-0.33, 0.25, 11.4, 11.7, 12.0], "r²SCAN+rVV10": [-0.37, 0.25, 11.4, 11.8, 12.0], "optB88-vdW": [-0.31, 0.27, 11.2, 11.6, 11.8], "RPBE": [-0.33, 0.25, 11.4, 11.7, 12.0], "bonds_at_the_saddle": "C–H 1.59 Å", "log10_prefactor": 13.9}, {"step": "CH3C(C)C(CH2)CH3* → CH3C(C)C(CH)CH3* + H*", "rev-vdW-DF2": [-0.56, 0.18, 12.2, 12.4, 12.5], "r²SCAN+rVV10": [-0.62, 0.16, 12.5, 12.6, 12.7], "optB88-vdW": [-0.47, 0.27, 11.3, 11.6, 11.9], "RPBE": [-0.53, 0.21, 11.9, 12.1, 12.3], "bonds_at_the_saddle": "C–H 1.49 Å", "log10_prefactor": 14.0}, {"step": "CH3C(C)C(CH)CH3* → CH3C(C)CCH3* + CH*", "rev-vdW-DF2": [0.05, 0.79, 4.9, 6.4, 7.4], "r²SCAN+rVV10": [-0.07, 0.83, 4.5, 6.0, 7.1], "optB88-vdW": [0.05, 0.81, 4.8, 6.2, 7.3], "RPBE": [0.14, 0.83, 4.5, 6.0, 7.1], "bonds_at_the_saddle": "C–C 1.94 Å", "log10_prefactor": 13.3}, {"step": "Ru(CO)3* → Ru(CO)2* + CO*", "note": "Its top isn't a converged saddle, but is held where a learned potential's was.", "rev-vdW-DF2": [-0.11, 0.21, 11.0, 11.3, 11.6], "r²SCAN+rVV10": [-0.18, 0.24, 10.7, 11.1, 11.4], "optB88-vdW": [-0.08, 0.23, 10.8, 11.2, 11.5], "RPBE": [-0.05, 0.26, 10.4, 10.9, 11.2], "log10_prefactor": 13.2}, {"step": "CH3C(C)CCH3* → CH3C(C)CCH2* + H*", "rev-vdW-DF2": [-0.33, 0.33, 10.5, 10.9, 11.2], "r²SCAN+rVV10": [-0.35, 0.35, 10.2, 10.7, 11.1], "optB88-vdW": [-0.26, 0.41, 9.7, 10.2, 10.7], "RPBE": [-0.22, 0.42, 9.6, 10.2, 10.6], "bonds_at_the_saddle": "C–H 1.55 Å", "log10_prefactor": 13.8}, {"step": "CH3C(C)CCH2* → CH3C(C)CCH* + H*", "rev-vdW-DF2": [-0.32, 0.38, 10.3, 10.9, 11.2], "r²SCAN+rVV10": [-0.39, 0.34, 10.7, 11.2, 11.5], "optB88-vdW": [-0.21, 0.48, 9.3, 10.0, 10.5], "RPBE": [-0.26, 0.42, 9.9, 10.5, 10.9], "bonds_at_the_saddle": "C–H 1.52 Å", "log10_prefactor": 14.2}, {"step": "Ru(CO)2* → Ru(CO)* + CO*", "rev-vdW-DF2": [0.18, 0.41, 9.1, 9.9, 10.5], "r²SCAN+rVV10": [0.25, 0.51, 8.0, 9.0, 9.7], "optB88-vdW": [0.07, 0.33, 10.0, 10.6, 11.1], "RPBE": [-0.23, 0.13, 12.1, 12.4, 12.6], "bonds_at_the_saddle": "Ru–O 3.27 Å", "log10_prefactor": 13.5}, {"step": "Ru(CO)* → Ru* + CO*", "rev-vdW-DF2": [-0.19, 0.27, 10.0, 10.5, 10.9], "r²SCAN+rVV10": [-0.21, 0.27, 9.9, 10.5, 10.8], "optB88-vdW": [-0.22, 0.26, 10.1, 10.5, 10.9], "RPBE": [-0.22, 0.31, 9.6, 10.2, 10.6], "bonds_at_the_saddle": "Ru–C 2.84 Å", "log10_prefactor": 12.9}, {"step": "CO* → CO(g)", "times": "3", "rev-vdW-DF2": [2.03, 2.03, -5.3, -1.7, 0.8], "r²SCAN+rVV10": [2.22, 2.22, -7.3, -3.4, -0.6], "optB88-vdW": [1.99, 1.99, -4.8, -1.3, 1.1], "RPBE": [1.65, 1.65, -1.2, 1.7, 3.7], "log10_prefactor": 16.2}, {"step": "2 H* → H2*, with no saddle by assumption", "times": "5/2", "note": "Many starts of H2* fell apart as they relaxed on the learned potential PET-MAD, so the simulation lets it split and rejoin with no saddle, beside any path that has one. DFT didn't test that.", "reaction_energy_eV": {"rev-vdW-DF2": 0.71, "r²SCAN+rVV10": 0.77, "optB88-vdW": 0.67, "RPBE": 0.66}}, {"step": "H2* → H2(g)", "times": "5/2", "rev-vdW-DF2": [0.52, 0.52, 9.1, 9.9, 10.5], "r²SCAN+rVV10": [0.69, 0.69, 7.3, 8.5, 9.3], "optB88-vdW": [0.44, 0.44, 9.9, 10.6, 11.1], "RPBE": [0.28, 0.28, 11.6, 12.0, 12.3], "log10_prefactor": 14.5}, {"step": "Ru* → Ru(s)", "reaction_energy_eV": {"rev-vdW-DF2": -1.34, "r²SCAN+rVV10": -1.37, "optB88-vdW": -1.26, "RPBE": -1.24}}]}, {"dose": "H2", "sum": "CH3C(C)CCH* + 7/2 H2(g) + CH* → 3 C2H4(g)", "steps": [{"step": "CH3C(C)CCH* → CH3CC* + CHC*", "rev-vdW-DF2": [0.06, 1.25, 0.7, 2.9, 4.5], "r²SCAN+rVV10": [-0.05, 1.25, 0.6, 2.9, 4.5], "optB88-vdW": [0.12, 1.32, 0.0, 2.3, 4.0], "RPBE": [0.09, 1.33, -0.2, 2.2, 3.9], "bonds_at_the_saddle": "C–C 1.92 Å", "log10_prefactor": 13.9}, {"step": "CH3CC* → CH3C* + C*", "rev-vdW-DF2": [-0.33, 0.95, 3.1, 4.8, 6.0], "r²SCAN+rVV10": [-0.43, 0.98, 2.9, 4.6, 5.9], "optB88-vdW": [-0.35, 0.95, 3.2, 4.9, 6.1], "RPBE": [-0.28, 0.96, 3.0, 4.7, 5.9], "bonds_at_the_saddle": "C–C 2.07 Å", "log10_prefactor": 13.2}, {"step": "H2(g) → H2*", "times": "7/2", "rev-vdW-DF2": [-0.52, 0.0, 5.8, 5.7, 5.7], "r²SCAN+rVV10": [-0.69, 0.0, 5.8, 5.7, 5.7], "optB88-vdW": [-0.44, 0.0, 5.8, 5.7, 5.7], "RPBE": [-0.28, 0.0, 5.8, 5.7, 5.7]}, {"step": "CH3C* → CH2C* + H*", "rev-vdW-DF2": [-0.1, 0.47, 8.3, 8.9, 9.4], "r²SCAN+rVV10": [-0.18, 0.42, 8.8, 9.3, 9.8], "optB88-vdW": [-0.01, 0.56, 7.3, 8.1, 8.7], "RPBE": [0.08, 0.64, 6.5, 7.5, 8.2], "bonds_at_the_saddle": "C–H 1.61 Å", "log10_prefactor": 13.1}, {"step": "H2* → 2 H*, with no saddle by assumption", "times": "7/2", "note": "Many starts of H2* fell apart as they relaxed on the learned potential PET-MAD, so the simulation lets it split and rejoin with no saddle, beside any path that has one. DFT didn't test that.", "reaction_energy_eV": {"rev-vdW-DF2": -0.71, "r²SCAN+rVV10": -0.77, "optB88-vdW": -0.67, "RPBE": -0.66}}, {"step": "CH* + C* → CHC*", "rev-vdW-DF2": [0.3, 1.35, -1.4, 1.1, 2.9], "r²SCAN+rVV10": [0.41, 1.48, -2.8, 0.0, 1.9], "optB88-vdW": [0.32, 1.36, -1.5, 1.1, 2.8], "RPBE": [0.26, 1.31, -0.9, 1.5, 3.2], "bonds_at_the_saddle": "C–C 2.12 Å", "log10_prefactor": 13.0}, {"step": "CHC* + H* → CH2C*", "times": "2", "rev-vdW-DF2": [0.1, 0.9, 3.8, 5.4, 6.6], "r²SCAN+rVV10": [0.18, 0.94, 3.3, 5.1, 6.3], "optB88-vdW": [-0.03, 0.91, 3.7, 5.4, 6.6], "RPBE": [-0.05, 0.89, 3.9, 5.6, 6.8], "bonds_at_the_saddle": "C–H 1.48 Å", "log10_prefactor": 13.4}, {"step": "CH2C* + H* → CH2CH*", "times": "3", "rev-vdW-DF2": [0.52, 0.62, 6.5, 7.7, 8.5], "r²SCAN+rVV10": [0.57, 0.66, 6.1, 7.3, 8.2], "optB88-vdW": [0.5, 0.62, 6.5, 7.7, 8.5], "RPBE": [0.49, 0.6, 6.7, 7.8, 8.6], "bonds_at_the_saddle": "C–H 1.52 Å", "log10_prefactor": 13.1}, {"step": "CH2CH* + H* → C2H4*", "times": "3", "rev-vdW-DF2": [0.31, 0.59, 6.7, 7.9, 8.7], "r²SCAN+rVV10": [0.35, 0.62, 6.4, 7.6, 8.4], "optB88-vdW": [0.27, 0.59, 6.7, 7.9, 8.7], "RPBE": [0.28, 0.58, 6.8, 8.0, 8.7], "bonds_at_the_saddle": "C–H 1.57 Å", "log10_prefactor": 13.1}, {"step": "C2H4* → C2H4(g)", "times": "3", "rev-vdW-DF2": [1.45, 1.45, 1.4, 4.1, 6.0], "r²SCAN+rVV10": [1.72, 1.72, -1.5, 1.7, 3.9], "optB88-vdW": [1.28, 1.28, 3.3, 5.6, 7.3], "RPBE": [0.53, 0.53, 11.2, 12.2, 12.9], "log10_prefactor": 16.9}]}]}, "competing_reactions": {"fastest_steps_of_each_reactant_and_ligand": {"Ru(dmbd)(CO)3*": [{"step": "Ru(dmbd)(CO)3* → Ru(CH3C(CH)C(CH2)CH3)(CO)3* + H*", "values": "as above"}, {"step": "Ru(dmbd)(CO)3* → Ru(dmbd)(CO)2* + CO*", "rev-vdW-DF2": [-0.43, 0.2, 10.1, 10.6, 10.9], "r²SCAN+rVV10": [-0.44, 0.17, 10.5, 10.9, 11.1], "optB88-vdW": [-0.41, 0.27, 9.4, 10.0, 10.4], "RPBE": [-0.95, 0.0, 12.6, 12.6, 12.6], "bonds_at_the_saddle": "Ru–C 2.49 Å", "log10_prefactor": 12.4}, {"step": "Ru(dmbd)(CO)3* → Ru(CO)3* + dmbd*", "note": "Its top isn't a converged saddle, but is held where a learned potential's was.", "rev-vdW-DF2": [-0.54, 0.3, 2.7, 4.3], "r²SCAN+rVV10": [-0.63, 1.33, -0.3, 2.1, 3.9], "optB88-vdW": [-0.34, 1.31, -0.1, 2.3, 4.0], "RPBE": [-0.5, 1.12, 1.9, 4.0, 5.4], "log10_prefactor": 13.8}, {"step": "Ru(dmbd)(CO)3* → Ru(dmbd)(CO)3(g)", "rev-vdW-DF2": [3.77, 3.77, -20.1, -13.1, -8.2], "r²SCAN+rVV10": [4.39, 4.39, -26.7, -18.5, -12.8], "optB88-vdW": [3.63, 3.63, -18.7, -11.9, -7.1], "RPBE": [0.92, 0.92, 10.2, 12.0, 13.1], "log10_prefactor": 20.1}], "CH3CH2I*": [{"step": "CH3CH2I* → C2H5* + I*", "note": "In DFT further bonds parted beyond its top.", "rev-vdW-DF2": [-1.63, 0.1, 12.6, 12.7, 12.8], "r²SCAN+rVV10": [-1.84, 0.13, 12.3, 12.5, 12.6], "optB88-vdW": [-1.51, 0.11, 12.5, 12.7, 12.7], "RPBE": [-1.32, 0.16, 12.0, 12.2, 12.4], "bonds_at_the_saddle": "C–I 2.59 Å", "log10_prefactor": 13.6}, {"step": "CH3CH2I* → C2H4* + H* + I*", "note": "In DFT further bonds parted beyond its top. No minimum was found for CH2CH2I*, whose pieces stand for it.", "rev-vdW-DF2": [-2.09, 0.1, 12.6, 12.7, 12.8], "r²SCAN+rVV10": [-2.39, 0.13, 12.3, 12.5, 12.6], "optB88-vdW": [-1.86, 0.11, 12.5, 12.6, 12.7], "RPBE": [-1.54, 0.17, 12.0, 12.2, 12.3], "bonds_at_the_saddle": "C–H 1.17 Å", "log10_prefactor": 13.6}, {"step": "CH3CH2I* → CH3CH2I(g)", "rev-vdW-DF2": [1.43, 1.43, 1.5, 4.0, 5.7], "r²SCAN+rVV10": [1.64, 1.64, -0.8, 2.1, 4.1], "optB88-vdW": [1.4, 1.4, 1.8, 4.3, 6.0], "RPBE": [0.44, 0.44, 12.0, 12.7, 13.1], "log10_prefactor": 16.6}], "H2*": [{"step": "H2* → 2 H*", "rev-vdW-DF2": [-0.71, 0.04, 13.0, 13.1, 13.1], "r²SCAN+rVV10": [-0.77, 0.02, 13.0, 13.1, 13.1], "optB88-vdW": [-0.67, 0.05, 13.0, 13.1, 13.1], "RPBE": [-0.66, 0.04, 13.0, 13.1, 13.1], "bonds_at_the_saddle": "H–H 1.18 Å", "log10_prefactor": 13.4}, {"step": "H2* → H2(g)", "values": "as above"}], "dmbd*": [{"step": "dmbd* → CH3C(CH)C(CH2)CH3* + H*", "rev-vdW-DF2": [-0.42, 0.22, 11.9, 12.1, 12.3], "r²SCAN+rVV10": [-0.47, 0.22, 11.8, 12.1, 12.3], "optB88-vdW": [-0.37, 0.27, 11.4, 11.7, 11.9], "RPBE": [-0.39, 0.25, 11.5, 11.8, 12.0], "bonds_at_the_saddle": "C–H 1.56 Å", "log10_prefactor": 14.0}, {"step": "dmbd* → dmbd(g)", "rev-vdW-DF2": [2.54, 2.54, -9.0, -4.2, -0.8], "r²SCAN+rVV10": [2.95, 2.95, -13.4, -7.8, -3.9], "optB88-vdW": [2.28, 2.28, -6.2, -1.9, 1.1], "RPBE": [0.68, 0.68, 10.8, 12.2, 13.1], "log10_prefactor": 18.2}], "CO*": [{"step": "CO* → CO(g)", "values": "as above"}, {"step": "CO* → C* + O*", "rev-vdW-DF2": [-0.25, 2.03, -8.7, -5.1, -2.5], "r²SCAN+rVV10": [-0.44, 2.07, -9.1, -5.4, -2.8], "optB88-vdW": [-0.18, 2.13, -9.8, -5.9, -3.2], "RPBE": [0.21, 2.42, -12.9, -8.5, -5.4], "bonds_at_the_saddle": "C–O 1.77 Å", "log10_prefactor": 12.8}]}, "the_precursor_alone": {"about": "One dose and purge of the precursor on the clean face at 400 °C, in rev-vdW-DF2's simulation.", "gases_given_off_less_taken_up_per_nm2": {"H2(g)": 8.7, "CO(g)": 8.7, "Ru(dmbd)(CO)3(g)": -2.9, "C2H2(g)": 0.25}, "left_on_each_nm2": {"CH3C(C)CCH*": 2.7, "C2*": 1.5, "CH*": 0.096, "CHC*": 0.061}, "one_of_its_routes": "Ru(dmbd)(CO)3(g) → Ru(s) + CH3C(C)CCH* + 1/2 C2H2(g) + 3 CO(g) + 5/2 H2(g)", "steps": [{"step": "Ru(dmbd)(CO)3(g) → Ru(dmbd)(CO)3*", "values": "as above"}, {"step": "Ru(dmbd)(CO)3* → Ru(CH3C(CH)C(CH2)CH3)(CO)3* + H*", "values": "as above"}, {"step": "Ru(CH3C(CH)C(CH2)CH3)(CO)3* → Ru(CO)3* + CH3C(CH)C(CH2)CH3*", "values": "as above"}, {"step": "CH3C(CH)C(CH2)CH3* → CH3C(C)C(CH2)CH3* + H*", "values": "as above"}, {"step": "CH3C(C)C(CH2)CH3* → CH3C(C)C(CH)CH3* + H*", "values": "as above"}, {"step": "CH3C(C)C(CH)CH3* → CH3C(C)CCH3* + CH*", "values": "as above"}, {"step": "Ru(CO)3* → Ru(CO)2* + CO*", "values": "as above"}, {"step": "CH3C(C)CCH3* → CH3C(C)CCH2* + H*", "values": "as above"}, {"step": "CH3C(C)CCH2* → CH3C(C)CCH* + H*", "values": "as above"}, {"step": "Ru(CO)2* → Ru(CO)* + CO*", "values": "as above"}, {"step": "Ru(CO)* → Ru* + CO*", "values": "as above"}, {"step": "CO* → CO(g)", "times": "3", "values": "as above"}, {"step": "2 CH* → C2H2*", "times": "1/2", "rev-vdW-DF2": [0.42, 1.22, -0.2, 2.1, 3.7], "r²SCAN+rVV10": [0.53, 1.34, -1.6, 1.0, 2.7], "optB88-vdW": [0.45, 1.23, -0.4, 2.0, 3.6], "RPBE": [0.38, 1.17, 0.3, 2.5, 4.1], "bonds_at_the_saddle": "C–C 2.09 Å", "log10_prefactor": 12.8}, {"step": "C2H2* → C2H2(g)", "times": "1/2", "rev-vdW-DF2": [3.22, 3.22, -17.1, -11.2, -7.1], "r²SCAN+rVV10": [3.5, 3.5, -20.1, -13.7, -9.2], "optB88-vdW": [3.0, 3.0, -14.8, -9.3, -5.5], "RPBE": [2.42, 2.42, -8.7, -4.2, -1.1], "log10_prefactor": 17.1}, {"step": "2 H* → H2*, with no saddle by assumption", "times": "5/2", "values": "as above"}, {"step": "H2* → H2(g)", "times": "5/2", "values": "as above"}, {"step": "Ru* → Ru(s)", "values": "as above"}]}, "by_thermodynamics": {"about": "Each reactant's most favourable overall reaction by itself or with the film, whatever its rate, among the calculated solids and this network's gases, by rev-vdW-DF2's free energy at 300 °C.", "Ru(dmbd)(CO)3": {"reaction": "Ru(dmbd)(CO)3(g) → Ru(s) + 5 C(s) + 3/2 CO2(g) + 5/2 CH4(g)", "electronic energy, and free energy at 200, 300 and 400 °C with each gas at 1 bar, in eV": {"rev-vdW-DF2": [-3.3, -4.96, -5.27, -5.58], "r²SCAN+rVV10": [-3.36, -5.02, -5.33, -5.63], "optB88-vdW": [-3.24, -4.9, -5.21, -5.51], "RPBE": [-2.76, -4.42, -4.73, -5.03]}, "agreement": "The functionals agree on the sign at 300 °C, where they differ by up to 0.60 eV, or 12% of its mean size."}, "CH3CH2I": {"reaction": "CH3CH2I(g) → C(s) + CH4(g) + HI(g)", "electronic energy, and free energy at 200, 300 and 400 °C with each gas at 1 bar, in eV": {"rev-vdW-DF2": [-0.24, -0.93, -1.03, -1.14], "r²SCAN+rVV10": [-0.23, -0.91, -1.02, -1.12], "optB88-vdW": [-0.24, -0.92, -1.03, -1.14], "RPBE": [-0.18, -0.86, -0.97, -1.08]}, "agreement": "The functionals agree on the sign at 300 °C, where they differ by up to 0.06 eV, or 6% of its mean size."}, "H2": "none"}, "decomposition_in_the_gas": {"method": "Single points in Gaussian bases in our DFT code, on PBE0-D3(BJ) structures, for the single steps that a search with the learned potential OrbMol-v2 found likeliest. Saddles have transition-state theory's rates, and bonds that break without one a ceiling, from rejoining at every collision. The rates are for 10 Pa of the vapour in 100 Pa of N2, and are forward ones alone, so less is lost where the products rejoin. Surfaces, chains and routes of several steps aren't counted, and can be far faster. Against 5 measured rates of silanes' and aluminium alkyls' eliminations at high pressure, the rates were off by a mean factor of 18.1 in ωB97M-V, 19.8 in PBE0-D3(BJ) and 86.0 in r²SCAN-D4. As free-energy barriers, in ωB97M-V, 8 differences between them of over 0.2 eV (0.68 on average) were 29% off, and 100% had the right sign. So ωB97M-V missed our pass mark (tenfold, with differences under 50% off and 85% right in sign). No transition metal's rate was checked, nor the slowing at low pressure. These rates aren't in the simulation.", "Ru(dmbd)(CO)3": {"fastest_at_400_°C": "Ru(dmbd)(CO)3 → Ru(dmbd)(CO)2 + CO", "log10 of a ceiling on the calculated channels' forward rate per second at 200, 300 and 400 °C": {"ωB97M-V": [0.7, 3.8, 5.8], "PBE0-D3(BJ)": [-1.4, 2.1, 4.5], "r²SCAN-D4": [-1.9, 1.7, 4.2], "ωB97M(2)": [-1.0, 2.4, 4.8], "CCSD(T)": [0.2, 3.4, 5.5]}}, "CH3CH2I": {"fastest_at_400_°C": "CH3CH2I → C2H5 + I", "log10 of a ceiling on the calculated channels' forward rate per second at 200, 300 and 400 °C": {"ωB97M-V": [-9.1, -5.1, -2.4], "PBE0-D3(BJ)": [-9.4, -5.3, -2.5], "r²SCAN-D4": [-8.0, -4.2, -1.5], "ωB97M(2)": [-10.2, -6.0, -3.1], "CCSD(T)": [-10.0, -5.8, -3.0]}}, "H2": {"fastest_at_400_°C": "H2 → 2 H", "log10 of a ceiling on the calculated channels' forward rate per second at 200, 300 and 400 °C": {"ωB97M-V": [-39.8, -31.6, -25.8], "PBE0-D3(BJ)": [-38.0, -30.1, -24.5], "r²SCAN-D4": [-39.4, -31.3, -25.6], "ωB97M(2)": [-39.8, -31.6, -25.8], "CCSD(T)": [-40.2, -31.9, -26.1]}}}}, "simulated_growth": {"about": "Simulated every 25 °C. Growth is the metal's atoms a nm² in the last cycle, and counts from 0.15. It's unlimited, as in chemical vapour deposition, if it's over 30 or if a dose of the precursor by itself still deposits over a quarter as much after 200 to 1,900 s of it, on the shared steps, which lack any traps or routes that this cycle's add. That deposit may then still be changing, by tenfold or more. What one reactant deposits otherwise is named at about that share, and etching is a net loss of the metal. Such rates assume an endless supply of gas. Self-limited growth needn't be saturated, since the cycle may clear the residues that stop a reactant by itself. A window is where growth is self-limited, the metal's share of the deposit is within 9 at.% of the film's, the precursor doesn't go on depositing with its residues, and no foreign solid is named. One is named only if it's favoured at the end of every dose (in unlimited growth, of the precursor's), among the elements and the incomplete set of compounds, nearly all binary, that were calculated. The face also has to hold over one atom a nm² of each of its foreign elements, even if only in whole ligands, so a solid may be favoured within a window too. Of several, the one that gains most for each of its atoms is named, though another may be more stable. All four functionals put every checked deposition from a halide, a carbonyl or RuO4 too far uphill, by about half of its enthalpy's mean size, so a lack of growth, or etching, may be false even where they agree.", "doubt": "The precursor's carbon has no sink in the model's main runs, so any that stays shuts the face, and limits the growth by assumption. A lack of deposition by the precursor alone, or a window's upper end, is therefore no sign that it's stable. In the other limit, if its carbon can also become graphite with no barrier, which may be too easy, the precursor alone first goes on depositing at 275 °C in rev-vdW-DF2. Only bare C atoms and chains become graphite, so any other fragments can jam the face, and delay that by over 100 K.", "rev-vdW-DF2": {"outcomes": {"50 to 200 °C": "no growth of Ru, with solid C favoured", "225 to 650 °C": "self-limited growth, with solid C favoured"}, "°C": [100, 150, 200, 250, 300, 350, 400], "Ru in a cycle": [0, 0, 0.1, 0.91, 1.3, 1.7, 2.0], "Ru from the precursor alone, with no sink for its carbon": [0.0057, 0, 0, 0, 0, 0, 0.035], "the same if its residues can form solids": [0.0057, 0, 0, 0, 0, 0, 0.06], "Ru from the precursor alone, if its residues can form solids, and its carbon graphite, with no barrier": [0.013, 0, 0, 0.0069, 3.7, 5.2, 38], "C left in broken ligands by its first dose": [9.9, 16, 17, 18, 17, 17, 17], "at_200_°C_where_the_cycles_give_no_growth": {"left_on_each_nm2": {"I*": 6.9, "CH3C(C)CCH*": 3.0, "CH*": 1.6, "CHC*": 0.17}, "most_limiting_step": "CH3C(C)CCH2* → CH3CC* + CH2C*, in the dose and purge of H2. Its barrier on the bare face is 0.90 eV. Made ten times faster both ways, it raises the growth a few cycles later from 0.1 to 0.43, the most of 25 tried that pile up no residue. Over the last 20 of 200 more cycles the mean growth is 0.44 with that haste, and 0.1 without."}}, "r²SCAN+rVV10": {"outcomes": {"50 to 200 °C": "no growth of Ru, with solid C favoured", "225 to 275 °C": "self-limited growth, with solid C favoured", "300 to 500 °C": "self-limited growth", "525 to 650 °C": "self-limited growth; the precursor by itself deposits more if its residues can form RuC (which is unstable to its elements at 300 °C, and so stands for an impure film)"}, "°C": [100, 150, 200, 250, 300, 350, 400], "Ru in a cycle": [0.0076, 0, 0.11, 1.3, 2.2, 2.5, 2.6], "Ru from the precursor alone, with no sink for its carbon": [0.008, 0, 0, 0, 0, 0, 0.0066], "Ru from the precursor alone, if its residues can form solids, and its carbon graphite, with no barrier": [0.0092, 0, 0, 0, 3.7, 4.0, 9.9], "C left in broken ligands by its first dose": [10, 12, 18, 18, 18, 17, 17], "at_200_°C_where_the_cycles_give_no_growth": {"left_on_each_nm2": {"I*": 6.5, "CH3C(C)CCH*": 3.1, "H*": 1.5, "CH*": 1.1}, "most_limiting_step": "CH3* + H* → CH4*, in the dose and purge of H2. Its barrier on the bare face is 1.28 eV. Made ten times faster both ways, it raises the growth a few cycles later from 0.11 to 2, the most of 22 tried that pile up no residue. Over the last 20 of 200 more cycles the mean growth is 2 with that haste, and 0.11 without."}}, "optB88-vdW": {"outcomes": {"50 to 175 °C": "no growth of Ru, with solid C favoured", "200 to 450 °C": "self-limited growth, with solid C favoured", "475 to 650 °C": "self-limited growth, with solid C favoured; the precursor by itself deposits more if its residues can form RuC (which is unstable to its elements at 300 °C, and so stands for an impure film)"}, "°C": [100, 150, 200, 250, 300, 350, 400], "Ru in a cycle": [0, 0, 0.51, 1.1, 1.9, 2.4, 2.5], "Ru from the precursor alone, with no sink for its carbon": [0, 0, 0, 0, 0, 0.011, 0.17], "the same if its residues can form solids": [0, 0, 0, 0, 0, 0.012, 0.24], "Ru from the precursor alone, if its residues can form solids, and its carbon graphite, with no barrier": [0, 0, 0, 0, 3.6, 4.8, 28], "still_changing_in_the_last_cycle": "175 °C", "C left in broken ligands by its first dose": [10, 17, 17, 17, 17, 17, 17], "at_175_°C_where_the_cycles_give_no_growth": {"left_on_each_nm2": {"I*": 6.9, "CH3C(C)CCH*": 3.5, "CH*": 0.27}, "most_limiting_step": "CH3C(C)CCH2* → CH3CC* + CH2C*, in the dose and purge of H2. Its barrier on the bare face is 0.92 eV. Made ten times faster both ways, it raises the growth a few cycles later from 0.012 to 0.33, the most of 23 tried that pile up no residue. Over the last 20 of 200 more cycles the mean growth is 0.34 with that haste, and 0.0021 without."}}, "RPBE": {"outcomes": {"50 to 200 °C": "no growth of Ru, with solid C favoured", "225 to 625 °C": "self-limited growth, with solid C favoured", "650 °C": "self-limited growth"}, "°C": [100, 150, 200, 250, 300, 350, 400], "Ru in a cycle": [0, 0.049, 0.12, 0.34, 0.4, 0.24, 0.22], "Ru from the precursor alone, with no sink for its carbon": [0, 0, 0, 0, 0, 0, 0], "Ru from the precursor alone, if its residues can form solids, and its carbon graphite, with no barrier": [0, 0, 0.59, 4.9, 51, 190, 560], "still_changing_in_the_last_cycle": "50 °C", "C left in broken ligands by its first dose": [6.9, 11, 12, 11, 8.9, 5.8, 4.1], "at_200_°C_where_the_cycles_give_no_growth": {"left_on_each_nm2": {"I*": 4.9, "C*": 3.9}, "most_limiting_step": "CH2CH* + H* → C2H4*, in the dose and purge of H2. Its barrier on the bare face is 0.58 eV. Made ten times faster both ways, it raises the growth a few cycles later from 0.12 to 0.41, the most of 21 tried that pile up no residue. Over the last 20 of 200 more cycles the mean growth is 0.41 with that haste, and 0.12 without."}}, "rev-vdW-DF2, if every adsorbate crowds every other": {"50 to 250 °C": "no growth of Ru, with solid C favoured", "275 to 425 °C": "self-limited growth, with solid C favoured", "450 °C": "self-limited growth, with solid C favoured; the precursor by itself deposits more if its residues can form RuC (which is unstable to its elements at 300 °C, and so stands for an impure film)", "475 to 650 °C": "unlimited growth, with solid C favoured; the precursor by itself deposits more if its residues can form RuC (which is unstable to its elements at 300 °C, and so stands for an impure film)"}, "rev-vdW-DF2, if a metal atom can join or leave the film with one halogen, as at a kink": {"50 to 200 °C": "no growth of Ru, with solid C favoured", "225 to 650 °C": "self-limited growth, with solid C favoured"}}, "one_simulated_cycle": {"about": "Cycle 6 of rev-vdW-DF2's simulation at 325 °C, on each nm². Only the largest amounts are given.", "doses": [{"dose": "Ru(dmbd)(CO)3", "gases_given_off_less_taken_up": {"CO(g)": 4.6, "H2(g)": 3.3, "Ru(dmbd)(CO)3(g)": -1.6, "C2H2(g)": 0.25}, "left_after_its_purge": {"I*": 6.9, "CH3C(C)CCH*": 2.0, "C2*": 1.9, "CH*": 0.85, "CHC*": 0.68}}, {"dose": "CH3CH2I", "gases_given_off_less_taken_up": {"H2(g)": 0.28, "CH3CH2I(g)": -0.037, "C2H4(g)": 0.037, "C2H2(g)": 0.025, "I2(g)": 0.016}, "left_after_its_purge": {"I*": 6.9, "C2*": 2.3, "CH3C(C)CCH*": 2.0, "CH*": 0.44, "CHC*": 0.4}}, {"dose": "H2", "gases_given_off_less_taken_up": {"H2(g)": -7.7, "CH4(g)": 2.9, "C2H4(g)": 2.8, "CH3CHCH2(g)": 0.053}, "left_after_its_purge": {"I*": 6.9, "C*": 1.9, "C2*": 1.8, "CHC*": 0.65, "CH*": 0.33}}]}, "simulated_window_up_to_400_°C": {"rev-vdW-DF2": "none", "r²SCAN+rVV10": "300 to 400 °C", "optB88-vdW": "none", "RPBE": "none", "agreement": "The functionals disagree on whether there is one.", "rev-vdW-DF2, if every adsorbate crowds every other": "none", "rev-vdW-DF2, if a metal atom can join or leave the film with one halogen, as at a kink": "none", "what the precursor's own deposition leaves of each window if its carbon can also become graphite with no barrier": {"r²SCAN+rVV10": "none"}, "self-limited growth, without the window's other conditions": {"rev-vdW-DF2": "225 to 400 °C", "r²SCAN+rVV10": "225 to 400 °C", "optB88-vdW": "200 to 400 °C", "RPBE": "225 to 400 °C"}}}